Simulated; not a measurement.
{"formula": "Ca2Ag3InSn4", "space_group": "P-4m2", "property": "electric field gradients and quadrupole couplings", "method": {"name": "r²SCAN", "program": "dft", "known_error": "In our tests on 74 crystals, 83 quadrupole couplings of various elements lay typically 10% from the measured ones, and within 25% four times in five, though small ones can be far off."}, "notes": ["The gradients are for atoms at rest. Vzz is the tensor's principal value of largest size. A coupling is the size of eQVzz/h, for the isotope's tabulated quadrupole moment Q (Stone, IAEA, INDC(NDS)-0833, 2021). A site's number counts its element's sites in the structure's order.", "Spin–orbit coupling is left out, which can move the gradients at and beside In and Sn. In our tests it moved some heavy elements' by next to nothing, and Bi's in Bi₂Se₃ by over half.", "The remaining notes are on the crystal's structure and ground state.", "r²SCAN puts grey tin, the reference for Sn, about 0.1 eV per atom too far below white tin, the metal (against the real difference in Mehl et al., arXiv:2010.07168). So a metal's formation energy can be about 0.1 eV too high for each Sn atom, as our fit to measured intermetallics also finds, with a wide scatter. That changes its energy above the hull only where elemental Sn is a competing phase."], "caution": "Some of these results are doubtful; see the notes after them.", "structure": {"cell": {"a": 4.492, "c": 12.418}, "sites": [["Ca", "2g", 0, 0.5, 0.2567], ["Ag", "1a", 0, 0, 0], ["Ag", "2g", 0, 0.5, 0.6411], ["In", "1b", 0.5, 0.5, 0], ["Sn", "1c", 0.5, 0.5, 0.5], ["Sn", "1d", 0, 0, 0.5], ["Sn", "2g", 0, 0.5, 0.855]], "relaxed_in": "r²SCAN", "starting_structure": "a guess, made by putting other elements into a known structure and scaling its cell"}, "values": {"sites": {"Ca": {"Vzz_1e21_V_per_m2": 1.13, "asymmetry": 0.3, "isotope": "43Ca", "quadrupole_coupling_size_MHz": 1.12, "highest_NQR_line_MHz": 0.237}, "Ag1": {"Vzz_1e21_V_per_m2": -3.77, "asymmetry": 0.0}, "Ag2": {"Vzz_1e21_V_per_m2": -4.9, "asymmetry": 0.24}, "In": {"Vzz_1e21_V_per_m2": -4.52, "asymmetry": 0.0, "Vzz_axis": "along c", "isotope": "115In", "quadrupole_coupling_size_MHz": 84.4, "highest_NQR_line_MHz": 14.1}, "Sn1": {"Vzz_1e21_V_per_m2": -14.2, "asymmetry": 0.0}, "Sn2": {"Vzz_1e21_V_per_m2": -14.9, "asymmetry": 0.0}, "Sn3": {"Vzz_1e21_V_per_m2": -5.97, "asymmetry": 0.6}}}, "ground_state": {"method": "r²SCAN", "program": "dft", "energy_above_hull_meV_per_atom": 38, "magnetic_order": "none"}, "notes_on_the_results": {"notes": ["By Löwdin's projections, In's p orbital along the axis of Vzz holds 0.77 electrons, and the two across it 0.73 each on average. These counts move charge from anions to cations, so they compare only between sites with like neighbours, and to about 0.03 electron. In our tests an imbalance of under 0.2 electron followed the gradient poorly.", "At Ca, Ag1, Ag2, Sn1, Sn2 and Sn3, a coarser mesh of k-points may change the gradient by up to a quarter, or by 0.04 × 10²¹ V/m² where it is small."]}, "run_times": {"this_property": ["r²SCAN single point with electric field gradients, 2 runs (10 atoms): 18 s (768 k-points) and 30 s (1,568 k-points) on 16 vCPUs (AMD EPYC).", "r²SCAN single point (10 atoms, 384 k-points): 48 s on 4 vCPUs (AMD EPYC).", "Together these used 16 vCPU-minutes."]}}